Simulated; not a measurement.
{"formula": "Ag2MnPuO6", "space_group": "P-1", "property": "electric field gradients and quadrupole couplings", "method": {"name": "r²SCAN+U (U = 1.7 eV on Mn and 1 eV on Pu)", "program": "dft", "known_error": "In our tests on 74 crystals, none a known magnet or with a U, 83 quadrupole couplings lay typically 10% from the measured ones, but small ones can be far off, and in four salts with nearly degenerate d orbitals Fe's Mössbauer splittings were mostly 1.6 to 3 times too large."}, "notes": ["The gradients are for atoms at rest. Vzz is the tensor's principal value of largest size. A coupling is the size of eQVzz/h, for the isotope's tabulated quadrupole moment Q (Stone, IAEA, INDC(NDS)-0833, 2021). A site's number counts its element's sites in the structure's order.", "Spin–orbit coupling is left out, which can move the gradients at and beside Pu. In our tests it moved some heavy elements' by next to nothing, and Bi's in Bi₂Se₃ by over half.", "The gradients are those of the magnetic state, whose order, uneven filling of the orbitals or slight distortion can give a site a gradient or an asymmetry that the structure's symmetry forbids. Where it makes a site's atoms differ, the largest is given. An NQR line leaves out the hyperfine field of that order, which would split it.", "The remaining notes are on the crystal's structure and ground state.", "In our tests on oxides, the gap in r²SCAN with a U missed measured ones by 0.5 eV on average, and was about as often too wide as too narrow.", "r²SCAN+U can choose the wrong magnetic order, or give one to a crystal that really has none."], "caution": "Some of these results are doubtful; see the notes after them.", "values": {"sites": {"Ag": {"Vzz_1e21_V_per_m2": 5.95, "asymmetry": 0.73}, "Mn": {"Vzz_1e21_V_per_m2": 1.29, "asymmetry": 0.04, "Vzz_axis": "at 79° to its shortest bond (to O)", "isotope": "55Mn", "quadrupole_coupling_size_MHz": 10.3, "highest_NQR_line_MHz": 3.08}, "Pu": {"Vzz_1e21_V_per_m2": null}, "O1": {"Vzz_1e21_V_per_m2": -4.83, "asymmetry": 0.81, "isotope": "17O", "quadrupole_coupling_size_MHz": 2.99, "highest_NQR_line_MHz": 0.816}, "O2": {"Vzz_1e21_V_per_m2": 4.48, "asymmetry": 0.61, "isotope": "17O", "quadrupole_coupling_size_MHz": 2.77, "highest_NQR_line_MHz": 0.782}, "O3": {"Vzz_1e21_V_per_m2": 4.94, "asymmetry": 0.43, "isotope": "17O", "quadrupole_coupling_size_MHz": 3.06, "highest_NQR_line_MHz": 0.886}}}, "structure": {"cell": {"a": 5.46, "b": 5.548, "c": 5.553, "alpha": 60.96, "beta": 89.92, "gamma": 61.33}, "sites": [["Ag", "2i", 0.2404, 0.4984, 0.7569], ["Mn", "1a", 0, 0, 0], ["Pu", "1f", 0.5, 0, 0.5], ["O", "2i", 0.1533, 0.0739, 0.2486], ["O", "2i", 0.2515, 0.0733, 0.7727], ["O", "2i", 0.3437, 0.4664, 0.2649]], "relaxed_in": "r²SCAN+U (U = 1.7 eV on Mn and 1 eV on Pu)", "starting_structure": "a calculated one from the Alexandria database"}, "ground_state": {"method": "r²SCAN+U", "program": "dft", "energy_above_hull_meV_per_atom": 175, "magnetic_order": "ferromagnetic"}, "notes_on_the_results": {"notes": ["In 10²¹ V/m², Vzz comes out as +38.7 (asymmetry 0.06) at Pu. That isn't given as a value, since the f shell may be partly filled, and this calculation can't be relied on for which of its orbitals are filled.", "By Löwdin's projections, Mn's d orbitals hold 5.01 electrons, and dxy + dx²−y² − (dxz + dyz)/2 − dz² is −0.26, with z along the axis of Vzz. These counts move charge from anions to cations, so they compare only between sites with like neighbours, and to about 0.03 electron. A positive imbalance makes Vzz more positive, but uneven p orbitals, which aren't counted, often outweigh it.", "Where the asymmetry is near 1, Vzz's sign and axis say little.", "The remaining notes are on the crystal's structure and ground state.", "The ground state's moments on plutonium are the spins alone, without the orbital moments that spin–orbit coupling brings. The real moments on plutonium, and their order, may be quite different, or they may vanish.", "The electrons with a U may settle in several states, and this is the lowest that a search found in this cell."]}, "run_times": {"this_property": ["r²SCAN+U single point with electric field gradients (10 atoms, 392 k-points, spin-polarised): 67 s on 16 vCPUs (Intel Xeon).", "r²SCAN+U single point (10 atoms, 392 k-points, spin-polarised): 69 s on 16 vCPUs (Intel Xeon).", "Together these used 36 vCPU-minutes."]}}